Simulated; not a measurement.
{"formula": "LaAu", "space_group": "Pnma", "property": "relaxed structure and ground state", "method": {"name": "r²SCAN", "program": "VASP 6.6.1", "in_general": "The crystal is relaxed with density functional theory in VASP, a plane-wave PAW code, using r²SCAN, a meta-GGA functional, with spin. DFT starts from a learned potential's guess (PET-MAD or PET-OMat) where that lies near the starting structure, and from the starting structure too where the guess goes far. A few collinear magnetic orders are tried wherever a moment survives, and the relaxation keeps the starting symmetry unless such an order lowers it. All this is at 0 K, for perfectly ordered crystals, without zero-point energy, spin–orbit coupling, a Hubbard U or long-range dispersion forces. VASP gives the energies, forces and stresses, and our own optimiser moves the atoms and the cell, with the stress corrected for the finite cutoff."}, "structure": {"cell": {"a": 7.645, "b": 4.877, "c": 5.914}, "sites": [["La", "4c", 0.1878, 0.25, 0.1442], ["Au", "4c", 0.0404, 0.25, 0.6502]], "relaxed_in": "r²SCAN", "starting_structure": "a calculated one from the Materials Project", "before_relaxation": {"space_group": "Pnma", "cell": {"a": 7.651, "b": 4.894, "c": 5.885}, "sites": [["La", "4c", 0.1878, 0.25, 0.147], ["Au", "4c", 0.0399, 0.25, 0.6513]]}}, "values": {"volume_Å3_per_atom": 27.56, "density_g_per_cm3": 10.12, "formation_energy_eV_per_atom": -0.898, "cohesive_energy_eV_per_atom": 4.56, "band_gap_eV": 0.0, "magnetic_order": "none"}, "notes_on_the_results": {"notes": ["Relaxed LaAu: space group Pnma, 8 atoms in the primitive cell, 27.56 Å³ per atom, 10.12 g/cm³", "Neighbours: La has 7 Au at 3.13 to 3.24 Å and 8 La (4 at 3.95, 2 at 4.02 and 2 at 4.14 Å). Au has 2 Au at 3.08 Å and 7 La at 3.13 to 3.24 Å.", "Formation energy: −0.898 eV per atom, from double hcp La (space group P6_3/mmc) and fcc Au (space group Fm-3m).", "Cohesive energy: 4.56 eV per atom, from free atoms. The elements' own are La 3.93, Au 3.39. These all leave out spin–orbit coupling, which usually lowers a free atom's energy more than a bound one's, and so would probably lower the crystal's cohesive energy by up to about 0.04 eV per atom.", "Magnetism: no moments. No lower state came from starting with parallel spins.", "Band gap (r²SCAN): none, so it is a metal. The density of states at the Fermi level, averaged over about 0.1 eV, is 0.68 per eV per atom."]}, "run_times": {"this_calculation": ["VASP, r²SCAN single point, 3 runs (8 atoms, light settings): from 4.6 min (120 k-points) to 15 min (120 k-points, spin-polarised) on 4 vCPUs (AMD EPYC), summing to 26 min.", "VASP, r²SCAN single point (8 atoms, 224 k-points): 3.9 min on 16 vCPUs (Intel Xeon).", "The learned potential PET-OMat, finite-difference Hessian to precondition DFT's relaxation (8 atoms): 11 s on 4 vCPUs (AMD EPYC).", "VASP, r²SCAN relaxation (8 atoms, 90 k-points, 5 steps): 8.4 min on 16 vCPUs (Intel Xeon).", "VASP, r²SCAN single point with band energies (8 atoms, 200 k-points, bands at 116 k-points): 19 min on 16 vCPUs (AMD EPYC).", "Together these used 10 vCPU-hours."]}}